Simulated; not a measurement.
{"formula": "AsSBr", "space_group": "P2_1/c", "property": "band gap", "method": {"name": "HSE06, without phonons or spin–orbit coupling, but for the values that name the coupling", "program": "dft", "known_error": "In our tests on 150 semiconductors to which it gave 1 to 4 eV, HSE06 missed the measured gap by 0.3 eV on average, and was up to about 1 eV too narrow in ionic ones."}, "notes": ["Coordinates of k are in the reciprocal axes of the conventional cell."], "caution": "The crystal's structure or ground state is in some doubt; see the notes after the results.", "structure": {"cell": {"a": 8.374, "b": 4.097, "c": 11.89, "beta": 130.19}, "sites": [["As", "4e", 0.2198, 0.3445, 0.3615], ["S", "4e", 0.0807, 0.539, 0.6808], ["Br", "4e", 0.3528, 0.4825, 0.079]], "relaxed_in": "r²SCAN+rVV10", "starting_structure": "a calculated one, made by putting other elements into a structure from the Materials Project or the Crystallography Open Database and relaxing it with the learned potential PET-OMat"}, "values": {"band_gap_eV": 2.77, "gap_type": "indirect", "valence_top_at": "Γ", "conduction_bottom_at": "zone-boundary point k = (0.5, 0, 0)", "least_direct_gap_eV": 2.92, "least_direct_gap_at": "zone-boundary point k = (0.5, 0, 0)", "band_gap_with_spin_orbit_eV": 2.76}, "measured": ["Measured on AsSBr (phase not stated): band gap 2.5 eV (temperature dependence of conductivity).", "Measured on AsSBr (phase not stated): optical gap 2.67 eV (absorption edge)."], "ground_state": {"method": "r²SCAN+rVV10", "program": "dft", "energy_above_hull_meV_per_atom": 0, "band_gap_eV": 2.14, "magnetic_order": "none"}, "notes_on_the_results": {"notes": ["The gap with spin–orbit coupling is HSE06's, less the 0.01 eV that the coupling takes from the gap in r²SCAN on this structure.", "The remaining notes are on the crystal's structure and ground state.", "The crystal's relaxation moved far from the starting structure."]}, "run_times": {"this_property": ["HSE06 single point with band energies (12 atoms, 36 k-points, bands at 5 k-points): 23 s on 16 vCPUs (Intel Xeon).", "r²SCAN single point, 2 runs (12 atoms): 9 s (36 k-points) and 27 s (120 k-points) on 4 vCPUs (Intel Xeon).", "r²SCAN single point with band energies (12 atoms, 36 k-points, bands at 93 k-points): 19 s on 16 vCPUs (Intel Xeon).", "r²SCAN single point with band energies, 2 runs (12 atoms, 36 k-points): 13 s (bands at 8 k-points) and 18 s (bands at 30 k-points) on 4 vCPUs (Intel Xeon).", "r²SCAN+SOC single point with band energies (12 atoms, 36 k-points, with a search for the band edges over many further k-points): 18 s on 16 vCPUs (Intel Xeon).", "Together these used 20 vCPU-minutes.", "Of these, the runs added for a study of the band edges with spin–orbit coupling (methods run: r²SCAN, r²SCAN+SOC) used 14 vCPU-minutes.", "A calculation may also rest on runs that weren't added for it."]}}